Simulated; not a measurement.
{"subject": "A step of wet etching: the Ga–N bond of GaCl₂(H₂O)–NHGa(OH)₂(H₂O), attacked in water by H₃PO₄, with 3 further water molecules", "context": "The cluster is a free molecule that stands for one site of GaN, with no lattice to hold it. A metal starts with at most four neighbours here, fewer than it has in many solids, and so may react far more easily than its film. Its levels include its uptake of water, which is taken to be fast, so they aren't like for like with a nonmetal's. It can take up only the case's own few waters, which it shares with any second metal, so it may still have too few. The etchant is met in hot phosphoric acid. Clusters and etchants are crossed systematically, so this needn't be a workable etch, and one step's rate isn't a film's etch rate.", "cluster_smiles": "[OH][Ga]([OH])(<-[OH2])[NH:2][Ga:1](<-[OH2])([Cl])[Cl]", "etchant_smiles": "[OH:3]P(O)(O)=O", "numbered_atoms": "1 is the centre, 2 leaves it, and 3 or an atom like it attacks. Protons on N, O, S and halogens are free to move, so the names are of the starting forms.", "total_charge": 0, "method": {"search": "A learned potential (OrbMol-v2), with a correction for the solvent that we fitted to DFT, searched at random for the complexes, intermediates and saddles, with protons passing directly or by way of the other molecules. It kept only paths on which the named etchant breaks the named bond, though a water may bind the centre too, and which leave the cluster's other bonds whole. So an attack by another of the molecules, on another bond or on a capping group may be faster. It also left out structures with a further bridge to a metal, which can be much lower. Most of that search ran on a quicker network that we taught to copy the potential, which then refined the lowest. A second search tried more of the waters on each metal, and other ways of sharing them and their protons, at the minima and saddles of the likelier paths, and a third did so again at those that then seemed to decide the barrier. DFT converged those that seemed clearly lower, and ωB97M-V chose among them. B3LYP-D4 binds each of a metal's ligands about 10 kJ/mol more weakly than ωB97M-V. That, and its liking for H₃O⁺, were then allowed for in choosing those forms, the paths and the side wells. All structures are closed shells, so no path by way of radicals, or of the solid's own electrons and holes, was searched.", "structures_and_vibrations": "B3LYP-D4 in PySCF, in a C-PCM continuum of water with SMD's radii (but at least 2 Å for metals), then converged the lowest candidates, followed each saddle downhill to both its ends by relaxations in short steps, and gave the vibrations, by differences of its forces. Its basis is def2-SVP on H to F, and def2-TZVP on heavier atoms without the main groups' f functions, with diffuse functions on N, chalcogens and halogens. Every structure, vibration and energy here is from DFT or beyond. ", "energies": "Final energies are single points by PySCF, in the def2-TZVPD basis with density fitting, in SMD's continuum of water at 25 °C, with SMD18's radii for Br and I and at least 2 Å for each metal. Elements past Kr have def2's scalar-relativistic core potentials, and there is no other relativity, no spin–orbit coupling and no counterpoise correction. The second continuum is C-PCM, with 1.2 times the van der Waals radii (1.32 Å for H, and at least 2.4 Å for metals) and no surface tensions. The values in a vacuum are on the same structures. There most ions with two or more negative charges don't bind their last electrons, which only the basis holds in. CCSD(T) is a composite estimate of its basis limit in a vacuum, with ωB97M-V's solvation energy added: Hartree–Fock in quadruple zeta, MP2's correlation extrapolated from triple and quadruple zeta (both by PySCF), and Psi4's DLPNO-CCSD(T) less its local MP2 in triple zeta, with its normal cut-offs, but for a tight one on pairs and looser ones on triples. The bases are jun-cc-pV(n+d)Z for H, B to F and Al to Cl, cc-pwCVnZ for the d block, and aug-cc-pwCVnZ less its highest diffuse shell for the heavier p block, with core potentials from Cu on. The d block's outer cores and the heavier p block's d shells are correlated, and other cores are frozen. On 14 small reactions of ours, the local approximation was 0.014 eV (0.6% of their mean size) from canonical CCSD(T) on average, and at most 0.04 eV (3%), and bound every complex a little too weakly.", "charges_and_bond_orders": "Charges, Wiberg's bond orders (both in intrinsic atomic orbitals) and frontier levels are ωB97M-V's in SMD. Atoms are numbered by their lines in that point's own structure, and angles are in degrees.", "free_energies": "A free energy adds to each method's energy the zero-point and thermal terms of a rigid rotor and harmonic oscillator, with Grimme's free-rotor entropy for soft modes, at 1 mol/L. Each state is the lowest arrangement that was found for it, with no symmetry number or entropy of conformers, so values are for one bond. Changes of conformer and of hydrogen bonds, the moves of protons away from an intermediate's centre or within the reactants' and products' complexes, and a metal's uptake of water are all taken to be fast.", "barriers_and_rates": "The barrier is the largest rise in free energy along the path, from the separate reactants, their complex, or any intermediate that is reached before that rise's top. B3LYP-D4, with estimated thermal terms, judges which minima off the path are so reached. But where such a minimum seemed deep enough to raise the barrier, and its way in lay within about 30 kJ/mol of that top, ωB97M-V at 25 °C settles it for all methods. Every method's barrier is along the path that is lowest by ωB97M-V, which needn't be its own lowest. Rates are Eyring's, with no tunnelling or recrossing. The continuum is that of pure water at 25 °C at every temperature, which is a rough stand-in for a hot or concentrated bath, and its own entropy is counted in the energy. Bringing molecules together costs a gas's entropy here, so a barrier from the separate reactants probably grows too fast with temperature, by roughly 15 kJ/mol in 100 K, and these rates give no reliable activation energy."}, "known_errors": "These calculations missed their check against measurements, in every method. On 31 measured rates of molecules in water, ωB97M-V's barriers are 13 kJ/mol (17%) off on average, which is over a hundredfold in rate. It orders 49 of 53 clearly different pairs of molecules' rates rightly, but its differences are about as far off as the measured ones are large. Against 19 etch rates of Si, Ge and their compounds, each taken as one site's barrier, it's 27 kJ/mol (30%) off, and orders only 16 of 21 clear pairs rightly, so it doesn't predict selectivities. Its 22 activation energies are 30 kJ/mol (51%) too low on average. No molecule tested an oxidation, fluoride's attack on Si, or any bond of Si or Ge but Si–O, and nothing tested HfO₂, ZrO₂, a low-k film or any III–V compound but AlN. For metals, ωB97M-V's barriers are 15 kJ/mol (29%) too low on average for eight exchanges on dissolved Al and Ga. Against nine etch rates of metals' oxides they are 44 (54%) too low, and order only 8 of 14 clear pairs rightly. In our own tests, three new searches in place of the one, with an earlier and less thorough way of following them up, moved 102 barriers by 4 kJ/mol (6%) on average, 13 of them by over 10, and by at most 26. Converging and vibrating the structures again in a triple-zeta basis on every atom moved 21 smaller cases' barriers by 1.2 kJ/mol (1.4%) on average, and by at most 4. The forces leave out the grid's response. Adding it, on a finer grid, moved 34 structures' free energies by 0.3 kJ/mol on average (0.4% of a typical barrier), and by at most 3.", "separate_reactants": {"about": "The zero of every level is the cluster alone at 1 mol/L, and the etchant together with its waters at 1 mol/L, each in the continuum. The cluster's form has NH₂(Ga)(Ga) and OH(Ga) in place of the named form's NH(Ga)(Ga) and OH₂(Ga), since none was found that is clearly lower by ωB97M-V. Its metal has taken up no more water there, so the other levels include any that it then binds.", "cluster": {"centre": "Ga6", "centre's_charge": 1.06, "centre's_neighbours": [{"atoms": "Ga6–N5", "group": "NH₂(Ga), which leaves", "length_ang": 1.967, "bond_order": 0.54, "charge": -0.95, "hydrogen_bonds_accepted": 0}, {"atoms": "Ga6–O7", "group": "OH", "length_ang": 1.862, "bond_order": 0.61, "charge": -0.86, "hydrogen_bonds_accepted": 1, "angle_from_the_leaving_atom": 102}, {"atoms": "Ga6–Cl8", "group": "Cl", "length_ang": 2.211, "bond_order": 0.84, "charge": -0.42, "hydrogen_bonds_accepted": 0, "angle_from_the_leaving_atom": 110}, {"atoms": "Ga6–Cl9", "group": "Cl", "length_ang": 2.213, "bond_order": 0.82, "charge": -0.42, "hydrogen_bonds_accepted": 0, "angle_from_the_leaving_atom": 109}], "highest_filled_eV": -10.791, "lowest_empty_eV": 0.265}, "etchant_with_its_waters": {"molecules": "H₃PO₄ + 3 H₂O", "highest_filled_eV": -11.023, "imaginary_modes_counted_as_real_per_cm": ["14i"]}}, "mechanism": "binding first: the metal takes a new group, beside its waters or in place of one, and the bond breaks afterwards", "lowest_path_found": [{"point": "the reactants' complex", "molecules": "Ga₂H₈NO₄Cl₂⁺ + H₂PO₄⁻ + 3 H₂O", "free_energy_at_25_C_kJ_per_mol": {"ωB97M-V": -3.9, "PBE0-D3(BJ)": -17.7, "r²SCAN-D4": -16.0, "LC-ωPBE-D3(BJ)": -8.7, "ωB97M-V in C-PCM": 0.1}, "energy_without_thermal_terms_by_ωB97M-V_kJ_per_mol": -79.5, "centre": "Ga6", "centre's_charge": 1.06, "centre's_neighbours": [{"atoms": "Ga6–N5", "group": "NH₂(Ga), which leaves", "length_ang": 1.946, "bond_order": 0.56, "charge": -0.96, "hydrogen_bonds_accepted": 0}, {"atoms": "Ga6–Cl8", "group": "Cl", "length_ang": 2.206, "bond_order": 0.85, "charge": -0.41, "hydrogen_bonds_accepted": 0, "angle_from_the_leaving_atom": 109}, {"atoms": "Ga6–Cl9", "group": "Cl", "length_ang": 2.191, "bond_order": 0.87, "charge": -0.4, "hydrogen_bonds_accepted": 0, "angle_from_the_leaving_atom": 113}, {"atoms": "Ga6–O15", "group": "OH₂", "length_ang": 1.908, "bond_order": 0.49, "charge": -0.72, "hydrogen_bonds_accepted": 0, "angle_from_the_leaving_atom": 108}]}, {"point": "saddle 1", "what": "Between the two ends of its descents, Ga6–O14 forms.", "unstable_mode_per_cm": "70i", "that_mode_mostly_changes": ["Ga6–O14"], "free_energy_at_25_C_kJ_per_mol": {"ωB97M-V": 8.4, "PBE0-D3(BJ)": 11.1, "r²SCAN-D4": 0.5, "LC-ωPBE-D3(BJ)": 14.2, "ωB97M-V in C-PCM": 9.1}, "energy_without_thermal_terms_by_ωB97M-V_kJ_per_mol": -82.0, "centre": "Ga6", "centre's_charge": 1.02, "centre's_neighbours": [{"atoms": "Ga6–N5", "group": "NH₂(Ga), which leaves", "length_ang": 1.959, "bond_order": 0.55, "charge": -0.93, "hydrogen_bonds_accepted": 0}, {"atoms": "Ga6–O7", "group": "OH", "length_ang": 1.881, "bond_order": 0.56, "charge": -0.82, "hydrogen_bonds_accepted": 2, "angle_from_the_leaving_atom": 109}, {"atoms": "Ga6–Cl8", "group": "Cl", "length_ang": 2.291, "bond_order": 0.72, "charge": -0.49, "hydrogen_bonds_accepted": 0, "angle_from_the_leaving_atom": 99}, {"atoms": "Ga6–Cl9", "group": "Cl", "length_ang": 2.213, "bond_order": 0.84, "charge": -0.41, "hydrogen_bonds_accepted": 0, "angle_from_the_leaving_atom": 121}, {"atoms": "Ga6–O14", "group": "O(P)", "length_ang": 2.576, "bond_order": 0.16, "charge": -1.0, "hydrogen_bonds_accepted": 1, "angle_from_the_leaving_atom": 77}]}, {"point": "intermediate 1", "what": "an intermediate with the bond whole, and a new group other than water on the metal", "molecules": "Ga₂H₈PNO₇Cl₂ + 4 H₂O", "free_energy_at_25_C_kJ_per_mol": {"ωB97M-V": -21.2, "PBE0-D3(BJ)": -28.7, "r²SCAN-D4": -29.2, "LC-ωPBE-D3(BJ)": -22.8, "ωB97M-V in C-PCM": -14.8}, "energy_without_thermal_terms_by_ωB97M-V_kJ_per_mol": -102.1, "centre": "Ga6", "centre's_charge": 1.04, "centre's_neighbours": [{"atoms": "Ga6–N5", "group": "NH₂(Ga), which leaves", "length_ang": 1.953, "bond_order": 0.55, "charge": -0.95, "hydrogen_bonds_accepted": 0}, {"atoms": "Ga6–Cl8", "group": "Cl", "length_ang": 2.207, "bond_order": 0.83, "charge": -0.4, "hydrogen_bonds_accepted": 1, "angle_from_the_leaving_atom": 111}, {"atoms": "Ga6–Cl9", "group": "Cl", "length_ang": 2.204, "bond_order": 0.85, "charge": -0.41, "hydrogen_bonds_accepted": 0, "angle_from_the_leaving_atom": 110}, {"atoms": "Ga6–O13", "group": "O(P)", "length_ang": 1.877, "bond_order": 0.54, "charge": -0.96, "hydrogen_bonds_accepted": 1, "angle_from_the_leaving_atom": 108}]}, {"point": "saddle 2", "what": "Between the two ends of its descents, Ga6–N5 breaks.", "unstable_mode_per_cm": "108i", "that_mode_mostly_changes": ["N5–Ga6"], "free_energy_at_25_C_kJ_per_mol": {"ωB97M-V": 37.6, "PBE0-D3(BJ)": 34.8, "r²SCAN-D4": 30.0, "LC-ωPBE-D3(BJ)": 42.6, "ωB97M-V in C-PCM": 34.8}, "energy_without_thermal_terms_by_ωB97M-V_kJ_per_mol": -37.9, "centre": "Ga6", "centre's_charge": 1.03, "centre's_neighbours": [{"atoms": "Ga6–N5", "group": "NH₂(Ga), which leaves", "length_ang": 2.88, "bond_order": 0.11, "charge": -0.99, "hydrogen_bonds_accepted": 0}, {"atoms": "Ga6–O7", "group": "OH", "length_ang": 1.849, "bond_order": 0.64, "charge": -0.87, "hydrogen_bonds_accepted": 1, "angle_from_the_leaving_atom": 74}, {"atoms": "Ga6–Cl8", "group": "Cl", "length_ang": 2.269, "bond_order": 0.73, "charge": -0.45, "hydrogen_bonds_accepted": 1, "angle_from_the_leaving_atom": 173}, {"atoms": "Ga6–Cl9", "group": "Cl", "length_ang": 2.212, "bond_order": 0.82, "charge": -0.42, "hydrogen_bonds_accepted": 0, "angle_from_the_leaving_atom": 81}, {"atoms": "Ga6–O14", "group": "O(P)", "length_ang": 1.879, "bond_order": 0.52, "charge": -0.97, "hydrogen_bonds_accepted": 0, "angle_from_the_leaving_atom": 76}]}, {"point": "the products' complex", "molecules": "GaH₂PO₅Cl₂²⁻ + GaH₁₂NO₅²⁺ + H₂O", "free_energy_at_25_C_kJ_per_mol": {"ωB97M-V": -52.7, "PBE0-D3(BJ)": -43.7, "r²SCAN-D4": -61.6, "LC-ωPBE-D3(BJ)": -45.4, "ωB97M-V in C-PCM": -50.7}, "energy_without_thermal_terms_by_ωB97M-V_kJ_per_mol": -136.3, "centre": "Ga6", "centre's_charge": 1.05, "centre's_neighbours": [{"atoms": "Ga6–N5", "group": "NH₃(Ga), which leaves", "length_ang": 3.861, "bond_order": 0, "charge": -0.76, "hydrogen_bonds_accepted": 0}, {"atoms": "Ga6–O7", "group": "OH", "length_ang": 1.861, "bond_order": 0.59, "charge": -0.83, "hydrogen_bonds_accepted": 2}, {"atoms": "Ga6–Cl8", "group": "Cl", "length_ang": 2.211, "bond_order": 0.82, "charge": -0.43, "hydrogen_bonds_accepted": 0}, {"atoms": "Ga6–Cl9", "group": "Cl", "length_ang": 2.213, "bond_order": 0.83, "charge": -0.42, "hydrogen_bonds_accepted": 0}, {"atoms": "Ga6–O14", "group": "O(P)", "length_ang": 1.864, "bond_order": 0.56, "charge": -0.98, "hydrogen_bonds_accepted": 1}]}], "barrier": {"at_25_C_kJ_per_mol": {"ωB97M-V": 58.7, "PBE0-D3(BJ)": 63.5, "r²SCAN-D4": 59.3, "LC-ωPBE-D3(BJ)": 65.4, "ωB97M-V in C-PCM": 49.6}, "range_over_the_methods_kJ_per_mol": 15.8, "that_range_as_percent_of_ωB97M-V's_barrier": 27, "by_ωB97M-V_it_runs": "from intermediate 1 to saddle 2", "its_parts_by_ωB97M-V_kJ_per_mol": {"energy_in_a_vacuum": 7.3, "the_continuum": 56.9, "zero_point_energy": -6.1, "thermal_enthalpy": -0.6, "minus_T_times_entropy": 1.2}, "the_same_rise_by_the_structures'_B3LYP-D4_kJ_per_mol": 75.8}, "rates": [{"celsius": 25, "barrier_by_ωB97M-V_kJ_per_mol": 58.7, "log10_of_the_rate_per_second_with_1_mol_per_L_of_etchant": {"ωB97M-V": 2.5, "PBE0-D3(BJ)": 1.7, "r²SCAN-D4": 2.4, "LC-ωPBE-D3(BJ)": 1.3, "ωB97M-V in C-PCM": 4.1}}, {"celsius": 80, "barrier_by_ωB97M-V_kJ_per_mol": 58.8, "log10_of_the_rate_per_second_with_1_mol_per_L_of_etchant": {"ωB97M-V": 4.2, "PBE0-D3(BJ)": 3.5, "r²SCAN-D4": 4.1, "LC-ωPBE-D3(BJ)": 3.2, "ωB97M-V in C-PCM": 5.5}}, {"celsius": 160, "barrier_by_ωB97M-V_kJ_per_mol": 68.8, "log10_of_the_rate_per_second_with_1_mol_per_L_of_etchant": {"ωB97M-V": 4.7, "PBE0-D3(BJ)": 5.0, "r²SCAN-D4": 5.6, "LC-ωPBE-D3(BJ)": 4.0, "ωB97M-V in C-PCM": 5.0}}], "net_reaction": {"about": "That bond's reaction with the neutral reagent, between separate molecules in the continuum with no explicit water, each at 1 mol/L but for water, which is pure. The form of [OH][Ga]([OH])(<-[OH2])[NH][Ga](<-[OH2])([Cl])[Cl] that is used has NH₂(Ga)(Ga) and OH(Ga) in place of the named form's NH(Ga)(Ga) and OH₂(Ga), since none was found that is clearly lower by ωB97M-V. The form of [NH2][Ga]([OH])([OH])<-[OH2] that is used has NH₃(Ga) and OH(Ga) in place of the named form's NH₂(Ga) and OH₂(Ga), since none was found that is clearly lower by ωB97M-V. Against eight measured equilibria, ωB97M-V's net reactions are 28 kJ/mol (109%) too favourable for the four in which HF replaces a borate's OH, and 6 (47%) off on average for the rest.", "smiles": "O=P(O)(O)O + [OH][Ga]([OH])(<-[OH2])[NH][Ga](<-[OH2])([Cl])[Cl] >> O=P(O)(O)[O][Ga](<-[OH2])([Cl])[Cl] + [NH2][Ga]([OH])([OH])<-[OH2]", "free_energy_at_25_C_kJ_per_mol": {"ωB97M-V": -31.1, "PBE0-D3(BJ)": -27.1, "r²SCAN-D4": -30.3, "LC-ωPBE-D3(BJ)": -29.7, "CCSD(T)": -31.5, "ωB97M-V in C-PCM": -30.4}, "energy_without_thermal_terms_by_ωB97M-V_kJ_per_mol": -26.9}, "starts_in_the_search": 10727, "series": ["MCl₂(H₂O)–NHM(OH)₂(H₂O), in which what changes is the element M", "GaCl₂(H₂O)–NHGa(OH)₂(H₂O) with each etchant"], "structures_ang": {"the separate cluster": ["O -0.806 2.817 0.731", "Ga -0.280 1.371 -0.249", "O -0.263 1.582 -2.064", "O 1.573 0.936 0.286", "N -1.221 -0.248 0.352", "Ga -0.305 -1.973 0.116", "O 1.441 -1.564 0.618", "Cl -1.197 -3.506 1.437", "Cl -0.451 -2.572 -2.010", "H -0.575 3.653 0.298", "H -0.007 0.766 -2.522", "H -2.130 -0.288 -0.125", "H 1.878 1.396 1.087", "H -1.442 -0.135 1.349", "H 2.116 -2.152 0.248", "H 1.670 -0.081 0.448"], "the reactants' complex": ["O 2.879 -1.074 -0.728", "Ga 1.285 -0.854 0.170", "O 0.832 -2.171 1.380", "O -0.142 -0.939 -1.108", "N 1.326 0.954 0.912", "Ga -0.176 1.654 1.933", "O 1.445 2.555 -1.562", "Cl 0.042 3.838 2.145", "Cl -0.431 0.646 3.862", "O -3.954 -2.964 1.327", "P -2.679 -2.038 1.036", "O -1.611 -2.560 2.083", "O -3.138 -0.640 1.369", "O -2.170 -2.260 -0.368", "O -1.755 1.397 0.893", "O -0.991 1.504 -1.628", "O 3.095 0.755 -2.704", "H 3.010 -1.987 -1.025", "H 1.439 -2.210 2.134", "H -0.486 -0.045 -1.403", "H -0.965 -1.489 -0.811", "H 2.165 1.027 1.499", "H 1.695 3.467 -1.770", "H 2.074 1.965 -2.060", "H 2.723 0.375 -3.513", "H -0.638 -2.395 1.816", "H 1.478 1.607 0.121", "H -1.577 1.468 -0.092", "H -2.314 0.535 1.072", "H -1.543 1.741 -2.389", "H -0.137 2.015 -1.700", "H 3.034 0.031 -2.023", "H -3.812 -3.906 1.135"], "saddle 1": ["O 2.266 0.279 -0.658", "Ga 0.717 0.275 -1.857", "O 1.020 -1.757 -2.060", "O -1.676 -2.684 1.328", "N -1.040 -0.111 -1.052", "Ga -2.036 1.212 -0.006", "O -0.855 2.541 0.606", "Cl -3.065 2.325 -1.724", "Cl -3.779 0.616 1.220", "O 0.728 -0.333 3.849", "P 0.591 0.079 2.307", "O 1.713 -0.677 1.625", "O 0.884 1.637 2.275", "O -0.801 -0.159 1.791", "O 0.719 2.322 -1.495", "O 0.871 -2.920 0.246", "O 0.963 0.645 -3.635", "H 2.597 1.179 -0.496", "H 1.873 -1.986 -2.463", "H -2.434 -2.613 0.729", "H -1.439 -1.750 1.557", "H -0.917 -0.942 -0.465", "H 2.085 -0.132 0.274", "H -1.289 3.391 0.771", "H -1.636 -0.410 -1.832", "H 0.043 0.047 4.424", "H 0.217 2.106 1.668", "H 0.361 2.841 -2.234", "H 0.188 2.577 -0.682", "H 1.233 -2.193 0.805", "H -0.074 -2.971 0.528", "H 0.968 -2.268 -1.178", "H 1.003 -0.164 -4.166"], "intermediate 1": ["O -1.598 -1.061 -1.156", "Ga -0.731 0.558 -1.128", "O -0.912 1.358 0.614", "O -1.240 1.826 -2.360", "N 1.193 0.306 -1.428", "Ga 2.265 -0.590 -0.063", "O -2.474 -1.862 1.372", "Cl 2.918 0.846 1.479", "Cl 3.990 -1.585 -1.010", "O -0.515 -3.636 1.251", "P 0.670 -3.241 0.284", "O 1.686 -4.317 0.263", "O 1.179 -1.852 0.802", "O 0.070 -2.997 -1.151", "O -0.486 -0.401 2.504", "O 0.714 3.361 0.680", "O 0.540 3.836 -1.980", "H -2.072 -1.254 -0.318", "H -0.292 2.164 0.713", "H -2.181 2.049 -2.307", "H -0.609 -2.221 -1.202", "H 1.607 1.227 -1.614", "H -1.297 -3.004 1.287", "H -3.323 -2.097 1.778", "H -0.175 3.180 -2.191", "H -0.739 0.737 1.389", "H 1.300 -0.220 -2.304", "H -0.141 -0.140 3.371", "H -2.016 -1.252 1.993", "H 1.580 2.954 0.849", "H 0.721 3.606 -0.285", "H 0.179 4.703 -2.222", "H 0.190 -0.981 2.089"], "saddle 2": ["O 0.817 -3.612 2.047", "Ga 0.502 -1.829 1.830", "O -0.362 -1.156 3.462", "O -1.117 -1.853 0.749", "N 1.764 -0.597 1.229", "Ga 1.751 0.599 -1.390", "O 1.887 -1.224 -1.664", "Cl 1.564 1.351 -3.524", "Cl 3.469 1.698 -0.535", "O -1.649 0.331 -2.071", "P -1.332 1.176 -0.775", "O -1.896 2.602 -1.091", "O -2.026 0.616 0.435", "O 0.190 1.274 -0.592", "O -0.600 -2.073 -1.826", "O -1.315 1.160 2.977", "O -0.454 3.847 -2.861", "H 1.734 -3.790 2.302", "H -1.070 -1.717 3.822", "H -1.551 -0.947 0.706", "H -0.947 -2.092 -0.212", "H 2.708 -0.823 1.549", "H -1.567 1.064 2.022", "H 2.090 -1.586 -0.785", "H -1.304 -0.615 -2.053", "H 1.557 0.343 1.570", "H -0.753 -0.210 3.330", "H -0.766 -2.819 -2.422", "H 0.379 -1.849 -1.868", "H -0.620 1.837 2.998", "H -1.353 3.127 -1.773", "H 0.223 3.188 -3.118", "H 0.049 4.582 -2.473"], "the products' complex": ["O -1.690 -0.376 1.989", "Ga -0.272 -1.441 0.947", "O 0.389 -2.227 2.514", "O 1.157 -0.031 1.002", "N -1.141 -0.686 -0.741", "Ga 1.001 2.347 -1.796", "O 2.055 0.894 -1.304", "Cl 0.297 2.084 -3.874", "Cl 2.079 4.260 -1.521", "O -2.093 2.043 1.190", "P -0.809 2.700 0.748", "O -1.124 4.282 0.751", "O 0.413 2.420 1.589", "O -0.543 2.309 -0.753", "O -1.774 -2.986 0.736", "O 1.739 -1.519 -2.436", "O 0.878 -2.652 -0.249", "H -1.477 -0.354 2.936", "H -0.195 -2.929 2.832", "H 0.868 0.865 1.361", "H 1.555 0.217 0.116", "H -2.151 -0.847 -0.732", "H -0.993 0.328 -0.828", "H 3.003 1.099 -1.296", "H 1.065 -1.488 -3.132", "H -0.346 4.842 0.586", "H -0.777 -1.117 -1.595", "H -2.516 -2.879 1.355", "H -1.432 -3.882 0.894", "H 1.636 -3.022 0.232", "H -1.877 0.587 1.706", "H 1.840 -0.582 -2.118", "H 1.235 -2.258 -1.111"]}, "run_times": ["search by a learned potential (OrbMol-v2) plus a model of solvation (33 atoms): 873 s on 32 vCPUs (AMD EPYC).", "convergence of saddles, with the descents to their ends, by B3LYP-D4 in C-PCM water, in PySCF, 4 runs (33 atoms): 1,063 to 2,256 s each on 16 vCPUs (AMD EPYC, Intel Xeon).", "relaxation of the lowest candidates by B3LYP-D4 in C-PCM water, in PySCF, 6 runs (33 atoms): 233 to 1,499 s each on 16 vCPUs (AMD EPYC, Intel Xeon).", "search by a learned potential (OrbMol-v2) plus a model of solvation, 11 runs (11 to 33 atoms): 32 to 1,387 s each on 16 vCPUs (AMD EPYC, Intel Xeon).", "vibrations by B3LYP-D4 in C-PCM water, in PySCF, 12 runs (33 atoms): 958 to 1,817 s each on 32 vCPUs (AMD EPYC, Intel Xeon).", "def2-TZVPD single points in PySCF, in four functionals in SMD water, and in ωB97M-V also in C-PCM and a vacuum, 10 runs (33 atoms): 763 to 1,019 s each on 16 vCPUs (AMD EPYC, Intel Xeon).", "relaxation of the lowest candidates by B3LYP-D4 in C-PCM water, in PySCF, 2 runs (13 to 16 atoms): 165 to 287 s each on 8 vCPUs (AMD EPYC).", "vibrations by B3LYP-D4 in C-PCM water, in PySCF, 4 runs (13 to 17 atoms): 212 to 391 s each on 16 vCPUs (AMD EPYC).", "relaxation of the lowest candidates by B3LYP-D4 in C-PCM water, in PySCF, 4 runs (8 to 17 atoms): 66 to 276 s each on 4 vCPUs (AMD EPYC, Intel Xeon).", "def2-TZVPD single points in PySCF, in four functionals in SMD water, and in ωB97M-V also in C-PCM and a vacuum, 6 runs (8 to 17 atoms): 112 to 517 s each on 4 vCPUs (AMD EPYC, Intel Xeon).", "search by a learned potential (OrbMol-v2) plus a model of solvation (8 atoms): 161 s on 4 vCPUs (AMD EPYC).", "vibrations by B3LYP-D4 in C-PCM water, in PySCF, 2 runs (8 to 11 atoms): 79 to 186 s each on 4 vCPUs (AMD EPYC)."]}